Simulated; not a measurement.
{"series": "The ions of B(NMe3)X2, in the gas", "what_changes": "the ligand X", "about": "These values are gathered from the members' own records, and the series may have further members that aren't given here. A pair of members is compared in the methods that have both. The methods disagree on it if two put it in opposite orders, each by more than any stated margin, and it's otherwise too close to tell if one is within that margin. Signs are counted likewise. A percentage is null where the mean size is within the margin. Agreement between methods doesn't show that they're right.", "quantities": [{"quantity": "the vertical ionisation energy, in eV", "methods_and_checks": ["Single points in PySCF, in a triple-zeta basis with diffuse functions (quadruple zeta for CCSD(T)), on ωB97X-D3(BJ) structures, with a shared spin–orbit shift and, unless the value is vertical, zero-point energy. A member may never have been made. The check that follows covers only the members that are marked as within it. On 58 measured vertical ionisation energies of main-group molecules (all closed-shell, and mostly halides, hydrides and organics), ωB97M-V is off by a mean of 0.14 eV (1.3%), which passes the limit of 3% that was set beforehand, as do its trends."], "members": [{"member": "BH2(NMe3) (X = H)", "ωB97M-V": 5.61, "PBE0-D3(BJ)": 5.81, "r²SCAN-D4": 5.93, "B2GP-PLYP-D3(BJ)": 5.62, "CCSD(T)": 5.69}, {"member": "BMe2(NMe3) (X = Me)", "ωB97M-V": 4.96, "PBE0-D3(BJ)": 5.16, "r²SCAN-D4": 5.25, "B2GP-PLYP-D3(BJ)": 5.03, "CCSD(T)": 5.1}, {"member": "BCl2(NMe3) (X = Cl)", "ωB97M-V": 6.19, "PBE0-D3(BJ)": 6.41, "r²SCAN-D4": 6.47, "B2GP-PLYP-D3(BJ)": 6.29, "CCSD(T)": 6.33}], "agreement": {"margin": 0.05, "all methods": {"on_each_member's_sign": {"agree": 3, "disagree": 0}, "on_each_pair's_order": {"agree": 3, "disagree": 0}}, "PBE0-D3(BJ) against ωB97M-V": {"on_each_member's_sign": {"agree": 3, "disagree": 0}, "on_each_pair's_order": {"agree": 3, "disagree": 0}, "mean_difference": 0.207, "mean_absolute_difference_as_percent_of_the_mean_size": 3.7, "mean_absolute_difference_in_changes_between_members_as_percent_of_their_mean_size": 1.6}, "r²SCAN-D4 against ωB97M-V": {"on_each_member's_sign": {"agree": 3, "disagree": 0}, "on_each_pair's_order": {"agree": 3, "disagree": 0}, "mean_difference": 0.297, "mean_absolute_difference_as_percent_of_the_mean_size": 5.3, "mean_absolute_difference_in_changes_between_members_as_percent_of_their_mean_size": 3.3}, "B2GP-PLYP-D3(BJ) against ωB97M-V": {"on_each_member's_sign": {"agree": 3, "disagree": 0}, "on_each_pair's_order": {"agree": 3, "disagree": 0}, "mean_difference": 0.06, "mean_absolute_difference_as_percent_of_the_mean_size": 1.1, "mean_absolute_difference_in_changes_between_members_as_percent_of_their_mean_size": 7.3}, "CCSD(T) against ωB97M-V": {"on_each_member's_sign": {"agree": 3, "disagree": 0}, "on_each_pair's_order": {"agree": 3, "disagree": 0}, "mean_difference": 0.12, "mean_absolute_difference_as_percent_of_the_mean_size": 2.1, "mean_absolute_difference_in_changes_between_members_as_percent_of_their_mean_size": 4.9}}}, {"quantity": "the adiabatic ionisation energy, in eV", "methods_and_checks": ["Single points in PySCF, in a triple-zeta basis with diffuse functions (quadruple zeta for CCSD(T)), on ωB97X-D3(BJ) structures, with a shared spin–orbit shift and, unless the value is vertical, zero-point energy. A member may never have been made. Each ion has the lowest form that any start reached. Other isomers weren't searched for, and may lie lower. The check that follows covers only the members that are marked as within it. On 34 measured adiabatic ionisation energies of main-group molecules (mostly small hydrides, halides and alkyls, and none of Ga, In, Sn or Zn), ωB97M-V is off by a mean of 0.16 eV (1.6%), which passes the limit of 3% that was set beforehand, as do its trends."], "members": [{"member": "BH2(NMe3) (X = H)", "ωB97M-V": 5.05, "PBE0-D3(BJ)": 5.25, "r²SCAN-D4": 5.36, "B2GP-PLYP-D3(BJ)": 5.05, "CCSD(T)": 5.13}, {"member": "BMe2(NMe3) (X = Me)", "ωB97M-V": 4.07, "PBE0-D3(BJ)": 4.27, "r²SCAN-D4": 4.35, "B2GP-PLYP-D3(BJ)": 4.13, "CCSD(T)": 4.23}, {"member": "BCl2(NMe3) (X = Cl)", "ωB97M-V": 5.02, "PBE0-D3(BJ)": 5.24, "r²SCAN-D4": 5.31, "B2GP-PLYP-D3(BJ)": 5.09, "CCSD(T)": 5.16}], "agreement": {"margin": 0.05, "all methods": {"on_each_member's_sign": {"agree": 3, "disagree": 0}, "on_each_pair's_order": {"agree": 2, "disagree": 0, "too_close_to_tell": 1}}, "PBE0-D3(BJ) against ωB97M-V": {"on_each_member's_sign": {"agree": 3, "disagree": 0}, "on_each_pair's_order": {"agree": 2, "disagree": 0, "too_close_to_tell": 1}, "mean_difference": 0.207, "mean_absolute_difference_as_percent_of_the_mean_size": 4.4, "mean_absolute_difference_in_changes_between_members_as_percent_of_their_mean_size": 2.0}, "r²SCAN-D4 against ωB97M-V": {"on_each_member's_sign": {"agree": 3, "disagree": 0}, "on_each_pair's_order": {"agree": 2, "disagree": 0, "too_close_to_tell": 1}, "mean_difference": 0.293, "mean_absolute_difference_as_percent_of_the_mean_size": 6.2, "mean_absolute_difference_in_changes_between_members_as_percent_of_their_mean_size": 3.1}, "B2GP-PLYP-D3(BJ) against ωB97M-V": {"on_each_member's_sign": {"agree": 3, "disagree": 0}, "on_each_pair's_order": {"agree": 2, "disagree": 0, "too_close_to_tell": 1}, "mean_difference": 0.0433, "mean_absolute_difference_as_percent_of_the_mean_size": 0.9, "mean_absolute_difference_in_changes_between_members_as_percent_of_their_mean_size": 7.1}, "CCSD(T) against ωB97M-V": {"on_each_member's_sign": {"agree": 3, "disagree": 0}, "on_each_pair's_order": {"agree": 2, "disagree": 0, "too_close_to_tell": 1}, "mean_difference": 0.127, "mean_absolute_difference_as_percent_of_the_mean_size": 2.7, "mean_absolute_difference_in_changes_between_members_as_percent_of_their_mean_size": 8.2}}}, {"quantity": "the peak of the total cross section for ionisation by electrons, in Å²", "methods_and_checks": ["The binary-encounter-Bethe (BEB) model, on PySCF's Hartree–Fock orbitals with its threshold moved to DFT's ionisation energy, or on G₀W₀'s levels from ωB97X-D3(BJ). Both have core potentials beyond Ne. On 13 measured peak cross sections of main-group molecules (etchants, CO2 and halides of Si, Ga, Ge and Sn), BEB on Hartree–Fock's levels is off by a mean of 1.54 Å² (20.6%), and it misses the limits that were set beforehand (20% in values, 50% in their differences, and 85% of those with the right sign). On those 13, BEB on G₀W₀'s levels is off by 22.7%, and misses the limits too. On 7 more (alcohols, oxides of nitrogen and C2H2), which are too few to judge, the two are off by 12.5% and 20.6%, or 16.1% and 19.5% with a rough value for SiMe4."], "members": [{"member": "BH2(NMe3) (X = H)", "BEB on Hartree–Fock's levels": 13.6, "BEB on G₀W₀'s levels": 14.9}, {"member": "BMe2(NMe3) (X = Me)", "BEB on Hartree–Fock's levels": 19.4, "BEB on G₀W₀'s levels": 21.4}, {"member": "BCl2(NMe3) (X = Cl)", "BEB on Hartree–Fock's levels": 18.6, "BEB on G₀W₀'s levels": 20.7}], "agreement": {"BEB on G₀W₀'s levels against BEB on Hartree–Fock's levels": {"on_each_member's_sign": {"agree": 3, "disagree": 0}, "on_each_pair's_order": {"agree": 3, "disagree": 0}, "mean_difference": 1.8, "mean_absolute_difference_as_percent_of_the_mean_size": 10.5, "mean_absolute_difference_in_changes_between_members_as_percent_of_their_mean_size": 13.8}}}, {"quantity": "the mean static electronic polarisability, in Å³", "methods_and_checks": ["ωB97M-V without its VV10 term, in PySCF, with all electrons in x2c-TZVPPall and diffuse functions. The polarisability is the electronic part alone, from the dipole in small static fields. The check that follows covers only the members that are marked as within it. On 16 measured polarisabilities (of hydrides, halides, three metallocenes and OsO4), ωB97M-V is off by a mean of 0.31 Å³ (3.6%), which passes the limit of 6% that was set beforehand, as do its trends."], "members": [{"member": "BH2(NMe3) (X = H)", "ωB97M-V": 11.2}, {"member": "BMe2(NMe3) (X = Me)", "ωB97M-V": 15.2}, {"member": "BCl2(NMe3) (X = Cl)", "ωB97M-V": 13.9}]}]}